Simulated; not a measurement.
{"reaction": "[Ru(H₂O)₆]³⁺ + S₂O₃²⁻ ⇌ [Ru(S₂O₃)(H₂O)₅]⁺ + H₂O", "what": "Binding of S₂O₃²⁻, to give Ru(III) with 1 × thiosulfate, at a net charge of +1", "ligand": {"name": "thiosulfate", "as_a_neutral_molecule": "H₂S₂O₃", "SMILES_without_its_movable_protons,_and_with_its_donors_numbered": "[S-:1]S([O-:2])(=[O:3])=[O:4]"}, "about": "An equilibrium in water at 25 °C and infinite dilution, of the sort that decides what wet etches, cleans and polishes dissolve and keep in solution. A complex here has one central atom, and is given in its lowest form found, with whatever number of bound waters that has. Ions and ligands are crossed to fill series, so many of these species would really precipitate, polymerise or react further, or form too slowly to be seen, and none of that is considered.", "series": ["Binding of S₂O₃²⁻, to give M(III) with 1 × thiosulfate, at a net charge of +1", "Binding of L, with a charge of −2, to give Ru(III) with 1 × L, at a net charge of +1", "Binding of S₂O₃²⁻, to give Ru(III) with n × thiosulfate, at a net charge of +3 − 2n"], "method": {"solvent": "There are two models of the water, both inside a continuum. The fuller one gives each solute 12 explicit outer waters, beyond any that are bound to its centre. The other has no outer waters. The continuum has no hydrogen bonds, and hydrates small or highly charged ions too weakly, so without outer waters a reaction that neutralises charge is often too favourable by many powers of ten.", "structures": "The learned potential OrbMol-v2, with a cheap continuum and corrections from DFT, searched the number of bound waters, the donors, the protons' places, the shape and the conformation. The lowest forms were then relaxed in B3LYP-D4 by PySCF, in C-PCM water with SMD's radii, with def2-SVP on H to F, def2-TZVP on heavier atoms (less the main groups' f functions), and diffuse functions on N, chalcogens and halogens. They were ranked by their free energy in ωB97M-V, the main method, less 8 kJ/mol for each bound water, which is our estimate of its gain from outer waters. The lowest was given outer waters, as were any close second and any likely form with one or two more bound waters, which may last only among outer ones. The lowest of those was then taken, by that method and the potential's vibrations, or by DFT's own where those were in doubt. It's used in every method. The model with no outer waters uses the form from which that cluster was begun, which needn't be its own lowest. Except under its clusters, a species is described below as it is with no outer waters.", "outer_waters": "The learned potential searched about 250 arrangements of the outer waters on that form, and B3LYP-D4 relaxed the whole of the likeliest cluster in which the solute keeps its protons and ligands. Its vibrations are from one-sided differences of DFT's forces, less the potential's estimate of their anharmonic error. A solute X has the chemical potential of X(H₂O)₁₂, less that of (H₂O)₁₂ at a twelfth of the liquid's concentration. One minimum so stands for the liquid's many arrangements. Bound waters may come off as it relaxes, which leaves more than 12 outer ones, and those further ones are subtracted at water's own chemical potential. The solute's conformation isn't searched again among the waters, so it may keep an inner hydrogen bond that they would really open. A free ligand, or an ion with only water's ligands, usually has the mean of two or three independent searches. Any CCSD(T) value with outer waters is ωB97M-V's, plus what CCSD(T) changes in the reaction without them, in which each proton is for this counted as H₃O⁺ less H₂O. There is none if a species has another form among the waters.", "free_energies": "All methods share the terms for nuclear motion: a rigid rotor with B3LYP-D4's unscaled harmonic vibrations, from differences of its forces, with Grimme's free-rotor entropy for modes under about 100 cm⁻¹. Small imaginary wavenumbers, which waters' nearly free turns often give, count as real. The terms include the spin's multiplicity and the symmetry number, which for a complex and its clusters is that of its donors on the nearest ideal polyhedron, halved if it's chiral and its ligand isn't. A linear complex has the whole molecule's, if that is larger. Other forms, conformers and orbital degeneracy aren't counted. Solutes are at 1 mol/L, and water is the pure liquid.", "energies": "Final energies are single points by PySCF, in the def2-TZVPD basis with density fitting, in SMD's continuum of water at 25 °C, with SMD18's radii for Br and I and at least 2 Å for each metal. Elements past Kr have def2's scalar-relativistic core potentials, and there is no other relativity, no spin–orbit coupling and no counterpoise correction. The second continuum is C-PCM, with 1.2 times the van der Waals radii (1.32 Å for H, and at least 2.4 Å for metals) and no surface tensions. The values in a vacuum are on the same structures. There most ions with two or more negative charges don't bind their last electrons, which only the basis holds in. Open shells are unrestricted. Several fillings of the centre's open shell were tried where its levels lie close.", "water": "With outer waters, a water molecule's chemical potential is the step from (H₂O)₁₂ to (H₂O)₁₃, by the means of about 16 searches of each. Without them, it's that of one molecule in the continuum, at 55.34 mol/L.", "properties": "Charges, spins and Wiberg's bond orders are of ωB97M-V's orbitals in SMD, in intrinsic atomic orbitals that are built on the free atoms' Hartree–Fock orbitals. The frontier levels are that calculation's too, where the lowest empty one is often a diffuse state, and the dipole is about the centre of mass.", "tests": "Of 464 species that were searched again with twice the starts, 13 came out over 14 kJ/mol lower with outer waters, which is 2.5 powers of ten in a constant, and 13 as much higher. The largest fall was 25 kJ/mol. Of 925 searches of outer waters on ions that had several, 1 ended over 25 kJ/mol above their middle one, or the lower of two. Such a stray is left out, but wouldn't be noticed in a complex with a ligand, which nearly always has only one. In 189 reactions with no outer waters, ωB97M-V/def2-QZVPPD was 2.9 kJ/mol from the main method on average (4.2% of their free energies' mean size). In 189 reactions with no outer waters, ωB97M-V by Psi4 was 0.9 kJ/mol from the main method on average (1.3% of their free energies' mean size).", "runs": "The runs below include those on rival forms, whose warnings needn't apply to the forms that are used."}, "results": [{"model": "with 12 outer waters", "equation": "[Ru(H₂O)₆]³⁺ + S₂O₃²⁻ ⇌ [Ru(S₂O₃)(H₂O)₅]⁺ + H₂O", "known_error": "Against 553 binding constants that were measured, or follow from measured constants, ωB97M-V's values with 12 outer waters were 2.5 powers of ten off on average (50% of their mean size), with a mean error of +1.8. The other methods' average misses were: PBE0-D3(BJ) 3.3, r²SCAN-D4 2.9, CCSD(T) 2.5 (on 131). Between like-charged cases that differ only in the ion or the ligand, the 2741 changes were off by 67% of their measured mean size, and 92% of the 1754 of a power of ten or more had the right sign. Within one oxidation state, the 2708 changes were off by 67% of their measured mean size, and 92% of the 1736 of a power of ten or more had the right sign. The check of ωB97M-V, whose marks were 2 powers of ten, 50% and 85%, was missed. For the 270 with a ligand that we class, like this one, as binding by one donor, the mean error was +0.3, with a standard deviation of 1.9. For the 22 with this case's charges, the mean error was +1.6, with a standard deviation of 1.7. For the 2 with this ligand, the mean error was +0.8. Too few have this ion to give an error for those.", "scatter": "Independent searches of one solute's outer waters scatter by about 6 kJ/mol, which here is a standard deviation of about 1.3 in the value.", "log₁₀ K of binding": {"ωB97M-V": 10.5, "PBE0-D3(BJ)": 13.2, "r²SCAN-D4": 15.0}, "agreement": "The 3 methods agree in sign, and span 4.5, or 43% of ωB97M-V's value. They share the structures and the model of the water, whose errors aren't in that spread."}, {"model": "with no outer waters", "equation": "[Ru(H₂O)₆]³⁺ + S₂O₃²⁻ ⇌ [Ru(S₂O₃)(H₂O)₅]⁺ + H₂O", "known_error": "Against 553 binding constants that were measured, or follow from measured constants, ωB97M-V's values with no outer waters were 9.3 powers of ten off on average (185% of their mean size), with a mean error of +9.3. The other methods' average misses were: PBE0-D3(BJ) 10.0, r²SCAN-D4 10.1, LC-ωPBE-D3(BJ) 10.4, CCSD(T) 9.1 (on 188). Between like-charged cases that differ only in the ion or the ligand, the 2741 changes were off by 121% of their measured mean size, and 93% of the 1754 of a power of ten or more had the right sign. Within one oxidation state, the 2708 changes were off by 120% of their measured mean size, and 93% of the 1736 of a power of ten or more had the right sign. The check of ωB97M-V, whose marks were 2 powers of ten, 50% and 85%, was missed. For the 270 with a ligand that we class, like this one, as binding by one donor, the mean error was +6.9, with a standard deviation of 5.1. For the 22 with this case's charges, the mean error was +14.4, with a standard deviation of 6.3. For the 2 with this ligand, the mean error was +6.5. Too few have this ion to give an error for those.", "log₁₀ K of binding": {"ωB97M-V": 27.6, "PBE0-D3(BJ)": 32.3, "r²SCAN-D4": 34.3, "LC-ωPBE-D3(BJ)": 28.1}, "agreement": "The 4 methods agree in sign, and span 6.7, or 24% of ωB97M-V's value. They share the structures and the model of the water, whose errors aren't in that spread.", "in_another_continuum": {"ωB97M-V in C-PCM": 37.5}}], "free_energy's_parts_kJ_per_mol": {"ωB97M-V energy in a vacuum": -2496.7, "ωB97M-V SMD solvation": 2330.2, "B3LYP-D4 nuclear motion, with spin and symmetry": 9.2, "total with no outer waters": -157.3, "ωB97M-V change to the model with outer waters": 97.1, "total with 12 outer waters": -60.2}, "species": [{"species": "[Ru(H₂O)₆]³⁺", "spin": "doublet", "spins_tried": ["doublet"], "ωB97M-V_⟨S²⟩": 0.752, "coordination_number": 6, "shape": "octahedral", "bonds_to_the_centre": [{"donor": "H₂O", "B3LYP-D4_lengths_Å": [2.025, 2.026, 2.033, 2.034, 2.084, 2.084], "ωB97M-V_bond_orders": [0.41, 0.41, 0.41, 0.41, 0.35, 0.35]}], "ωB97M-V_charges_e": {"Ru": 1.47, "H₂O, on average": 0.26}, "ωB97M-V_spin_on_the_centre": 0.92, "most_positive_proton": {"on": "O", "ωB97M-V_charge_e": 0.459, "B3LYP-D4_bond_length_Å": 0.975}, "ωB97M-V_levels_eV": {"highest filled": -10.667, "lowest empty": -1.834}, "ωB97M-V_dipole_D": 0.03, "ωB97M-V_SMD_solvation_energy_kJ_per_mol": -1990.6, "B3LYP-D4_zero_point_energy_kJ_per_mol": 409.2, "symmetry_number": 24, "searched": {"relaxations by the learned potential": 396, "constitutions ranked by DFT": 6, "forms that DFT began to relax": 10}, "its_clusters_with_outer_waters": [{"hydrogen_bonds_given_to_the_outer_waters": 12, "hydrogen_bonds_taken_from_them": 2, "ωB97M-V_charge_on_them_e": 0.99, "B3LYP-D4_bonds_to_the_centre_Å": {"H₂O": [2.018, 2.02, 2.039, 2.05, 2.105, 2.11]}, "ωB97M-V_chemical_potential_less_that_with_no_outer_waters_kJ_per_mol": -108.7}, {"hydrogen_bonds_given_to_the_outer_waters": 12, "hydrogen_bonds_taken_from_them": 2, "ωB97M-V_charge_on_them_e": 0.98, "B3LYP-D4_bonds_to_the_centre_Å": {"H₂O": [2.026, 2.027, 2.041, 2.057, 2.096, 2.103]}, "ωB97M-V_chemical_potential_less_that_with_no_outer_waters_kJ_per_mol": -104.3}, {"hydrogen_bonds_given_to_the_outer_waters": 12, "hydrogen_bonds_taken_from_them": 2, "ωB97M-V_charge_on_them_e": 1.02, "B3LYP-D4_bonds_to_the_centre_Å": {"H₂O": [2.021, 2.027, 2.031, 2.058, 2.094, 2.121]}, "ωB97M-V_chemical_potential_less_that_with_no_outer_waters_kJ_per_mol": -104.6}]}, {"species": "S₂O₃²⁻", "spin": "singlet", "ωB97M-V_most_negative_donor's_charge_e": -1.11, "ωB97M-V_levels_eV": {"highest filled": -7.742, "lowest empty": 0.965}, "ωB97M-V_dipole_D": 1.03, "ωB97M-V_SMD_solvation_energy_kJ_per_mol": -891.0, "B3LYP-D4_zero_point_energy_kJ_per_mol": 34.1, "symmetry_number": 3, "searched": {"relaxations by the learned potential": 176, "constitutions ranked by DFT": 1, "forms that DFT began to relax": 2}, "its_clusters_with_outer_waters": [{"hydrogen_bonds_given_to_the_outer_waters": 0, "hydrogen_bonds_taken_from_them": 8, "ωB97M-V_charge_on_them_e": -0.5, "ωB97M-V_chemical_potential_less_that_with_no_outer_waters_kJ_per_mol": -19.9}, {"hydrogen_bonds_given_to_the_outer_waters": 0, "hydrogen_bonds_taken_from_them": 8, "ωB97M-V_charge_on_them_e": -0.51, "ωB97M-V_chemical_potential_less_that_with_no_outer_waters_kJ_per_mol": -18.9}, {"hydrogen_bonds_given_to_the_outer_waters": 0, "hydrogen_bonds_taken_from_them": 8, "ωB97M-V_charge_on_them_e": -0.51, "ωB97M-V_chemical_potential_less_that_with_no_outer_waters_kJ_per_mol": -23.4}]}, {"species": "[Ru(S₂O₃)(H₂O)₅]⁺", "spin": "doublet", "spins_tried": ["doublet"], "ωB97M-V_⟨S²⟩": 0.755, "coordination_number": 6, "shape": "octahedral", "opposite_each_other": ["H₂O and H₂O", "H₂O and H₂O", "H₂O and S of S₂O₃"], "bonds_to_the_centre": [{"donor": "S of S₂O₃", "B3LYP-D4_lengths_Å": [2.252], "ωB97M-V_bond_orders": [0.98]}, {"donor": "H₂O", "B3LYP-D4_lengths_Å": [2.075, 2.09, 2.095, 2.106, 2.149], "ωB97M-V_bond_orders": [0.38, 0.36, 0.34, 0.33, 0.24]}], "ωB97M-V_charges_e": {"Ru": 1.17, "S₂O₃": -1.1, "H₂O, on average": 0.19}, "ωB97M-V_spin_on_the_centre": 0.82, "most_positive_proton": {"on": "O", "ωB97M-V_charge_e": 0.448, "B3LYP-D4_bond_length_Å": 0.974}, "ωB97M-V_levels_eV": {"highest filled": -9.183, "lowest empty": -1.576}, "ωB97M-V_dipole_D": 30.41, "ωB97M-V_SMD_solvation_energy_kJ_per_mol": -520.5, "B3LYP-D4_zero_point_energy_kJ_per_mol": 378.8, "symmetry_number": 4, "searched": {"relaxations by the learned potential": 880, "constitutions ranked by DFT": 49, "forms that DFT began to relax": 14}, "other_forms": [{"form": "[Ru(S₂O₃)(H₂O)₄]⁺", "spin": "doublet", "shape": "octahedral", "donors": {"S of S₂O₃": 1, "sulfuryl O of S₂O₃": 1, "H₂O": 4}, "free_energy_above_it_with_no_outer_waters_kJ_per_mol": {"ωB97M-V": 4.9, "PBE0-D3(BJ)": 10.2, "r²SCAN-D4": 12.1, "LC-ωPBE-D3(BJ)": 4.2}}], "B3LYP-D4_harmonic_wavenumbers_cm⁻¹": "54 76 91 107 113 131 139 154 160 172 196 202 216 240 248 273 298 349 367 389 404 408 414 426 445 449 494 509 519 574 597 612 693 752 770 789 802 951 985 990 1113 1200 1585 1600 1604 1606 1613 3214 3240 3708 3709 3717 3749 3754 3780 3781 3794", "B3LYP-D4_atoms_Å": "Ru 0.000 0.000 0.000; S 1.270 -1.625 0.906; S 1.721 -0.942 2.867; O 2.496 0.302 2.692; O 0.419 -0.679 3.509; O 2.476 -2.012 3.498; O -1.288 0.095 1.624; O 1.090 1.573 0.839; O 1.215 0.073 -1.705; O -1.227 1.496 -0.935; O -1.170 -1.464 -0.962; H -0.807 -0.152 2.462; H -2.053 -0.502 1.555; H 1.710 1.271 1.559; H 0.511 2.240 1.249; H 0.743 0.348 -2.511; H 1.981 0.669 -1.625; H -1.817 1.175 -1.640; H -1.785 2.014 -0.328; H -0.875 -1.686 -1.863; H -2.105 -1.206 -1.046", "its_clusters_with_outer_waters": [{"hydrogen_bonds_given_to_the_outer_waters": 8, "hydrogen_bonds_taken_from_them": 5, "ωB97M-V_charge_on_them_e": 0.51, "B3LYP-D4_bonds_to_the_centre_Å": {"S of S₂O₃": [2.272], "H₂O": [2.052, 2.083, 2.108, 2.122, 2.156]}, "ωB97M-V_chemical_potential_less_that_with_no_outer_waters_kJ_per_mol": -38.6}], "the_first_cluster's_B3LYP-D4_atoms_Å": "Ru 0.000 0.000 0.000; S 1.538 -1.634 0.358; S 2.537 -1.077 2.125; O 3.190 0.223 1.834; O 1.499 -0.922 3.160; O 3.491 -2.141 2.403; O -0.848 -0.433 1.853; O 1.064 1.571 0.919; O 0.763 0.606 -1.806; O -1.621 1.382 -0.340; O -1.140 -1.485 -0.999; H -0.134 -0.612 2.512; H -1.444 -1.251 1.795; H 1.877 1.276 1.396; H 0.499 2.136 1.529; H 0.232 0.443 -2.632; H 1.117 1.531 -1.815; H -2.148 1.114 -1.133; H -1.360 2.338 -0.458; H -0.566 -1.920 -1.698; H -1.873 -1.052 -1.502; O -2.465 -2.403 1.367; H -3.313 -1.893 1.396; H -2.183 -2.382 0.432; O -2.776 0.137 -2.422; H -3.679 0.045 -2.759; H -2.165 0.105 -3.195; O -2.913 1.431 2.154; H -2.231 0.780 2.412; H -2.697 1.547 1.205; O 3.124 -1.612 -2.666; H 3.365 -0.894 -2.036; H 3.460 -1.310 -3.524; O 3.972 0.511 -0.977; H 3.751 0.409 -0.030; H 3.435 1.267 -1.263; O -0.856 3.936 -0.503; H 0.029 3.880 -0.931; H -1.371 4.583 -1.009; O -0.533 3.237 2.200; H -1.362 2.760 2.399; H -0.721 3.693 1.352; O -0.588 -0.168 -3.986; H -0.245 -1.083 -3.826; H -0.288 0.093 -4.870; O 0.426 -5.075 -3.482; H -0.192 -5.560 -2.912; H 0.127 -5.268 -4.385; O -4.653 -0.755 1.653; H -4.162 0.079 1.835; H -5.169 -0.574 0.853; O 0.480 -2.397 -2.881; H 1.428 -2.134 -2.777; H 0.469 -3.357 -3.112; O 1.632 3.091 -1.298; H 2.476 3.524 -1.499; H 1.703 2.736 -0.384"}], "run_times": ["a search by a learned potential (OrbMol-v2, with a cheap continuum), with single points by B3LYP-D4 in C-PCM water in PySCF, 4 runs (3 to 19 atoms): 18 to 195 s each on 8 vCPUs (AMD EPYC, Intel Xeon).", "relaxation of the likeliest forms by B3LYP-D4 in C-PCM water, in PySCF, 2 runs (19 atoms): 747 to 863 s each on 8 vCPUs (AMD EPYC).", "a search by a learned potential (OrbMol-v2, with a cheap continuum), with single points and forces by B3LYP-D4 in C-PCM water in PySCF (19 atoms): 160 s on 8 vCPUs (Intel Xeon).", "relaxation of the likeliest forms by B3LYP-D4 in C-PCM water, in PySCF, 2 runs (3 to 5 atoms): 17 to 62 s each on 4 vCPUs (AMD EPYC, Intel Xeon).", "vibrations by B3LYP-D4 in C-PCM water, in PySCF, 2 runs (3 to 5 atoms): 5 to 86 s each on 4 vCPUs (AMD EPYC, Intel Xeon).", "def2-TZVPD single points in PySCF, in four functionals in SMD water, and in ωB97M-V also in C-PCM and a vacuum, 10 runs (3 to 21 atoms): 11 to 1,695 s each on 4 vCPUs (AMD EPYC, Intel Xeon).", "vibrations by B3LYP-D4 in C-PCM water, in PySCF, 3 runs (18 to 21 atoms): 388 to 708 s each on 16 vCPUs (AMD EPYC).", "a search of outer waters by a learned potential (OrbMol-v2, with a cheap continuum), 7 runs (41 to 57 atoms): 370 to 1,204 s each on 32 vCPUs (AMD EPYC, Intel Xeon).", "relaxation with outer waters by B3LYP-D4 in C-PCM water, in PySCF, 6 runs (41 to 55 atoms): 394 to 1,447 s each on 16 vCPUs (AMD EPYC, Intel Xeon).", "vibrations with outer waters by B3LYP-D4 in C-PCM water, in PySCF, 17 runs (41 to 57 atoms): 1,477 to 2,619 s each on 32 vCPUs (AMD EPYC, Intel Xeon).", "def2-TZVPD single points in PySCF, in three functionals in SMD water, 6 runs (41 to 55 atoms): 516 to 2,246 s each on 16 vCPUs (AMD EPYC).", "a search by a learned potential (OrbMol-v2, with a cheap continuum), with single points by B3LYP-D4 in C-PCM water in PySCF, 2 runs (21 atoms): 341 to 787 s each on 16 vCPUs (AMD EPYC).", "relaxation of the likeliest forms by B3LYP-D4 in C-PCM water, in PySCF, 2 runs (21 atoms): 1,492 to 1,626 s each on 16 vCPUs (AMD EPYC).", "a search by a learned potential (OrbMol-v2, with a cheap continuum), with single points and forces by B3LYP-D4 in C-PCM water in PySCF, 2 runs (21 atoms): 478 to 827 s each on 16 vCPUs (AMD EPYC).", "relaxation with outer waters by B3LYP-D4 in C-PCM water, in PySCF (57 atoms): 1,983 s on 32 vCPUs (AMD EPYC).", "def2-TZVPD single points in PySCF, in three functionals in SMD water (57 atoms): 1,216 s on 32 vCPUs (AMD EPYC)."]}